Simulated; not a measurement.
{"series": "A metal's adatom takes a ligand from the terrace and desorbs (the metal and its face: Nb on Nb(110); the element that it takes: Cl; the atoms of that element that it already has: 2; the atoms of that element on the cell's terrace: 4)", "what_changes": "its other ligands, which are O atoms", "about": "These values are gathered from the members' own records, and the series may have further members that aren't given here. A pair of members is compared in the methods that have both. The methods disagree on it if two put it in opposite orders, each by more than any stated margin, and it's otherwise too close to tell if one is within that margin. Signs are counted likewise. A percentage is null where the mean size is within the margin. Agreement between methods doesn't show that they're right.", "quantities": [{"quantity": "the barrier to the ligand's uptake, from the lowest earlier minimum, in eV", "methods_and_checks": ["Plane-wave PAW DFT on slabs in the DFT code, with no zero-point terms. A learned potential proposed the structures, r²SCAN+rVV10 converged them, and any other method is a single point on those. This sort of step hasn't been checked against measurements. In a related check of 14 measured bonds of H, O, Cl and I atoms to metals, r²SCAN+rVV10 overbound by a mean 12% (28% in the four with a halogen), where RPBE erred by 5%. RPBE has no dispersion term, so can put a state that dispersion binds, as it does a large adsorbed molecule, far too high. The methods' agreement is therefore also counted without it. Each member's path starts from just one arrangement. So a difference of several tenths of an eV, or as much as a barrier itself, may only reflect the side from which the ligand comes, or a missed path."], "members": [{"member": "0", "note": "Its own record lists a doubt. One of its adsorbed product's ligands still sits in a hollow of the terrace. The barrier's saddle is that of the approach across the terrace, with the new bond's atoms still 4.3 Å apart. The new bond forms over another saddle than the barrier's, which r²SCAN+rVV10 puts at +0.58 eV from the surface before the step.", "r²SCAN+rVV10": 0.58, "rev-vdW-DF2": 0.49, "RPBE": 0.46}, {"member": "1", "note": "Its own record lists a doubt. It counts from a form of the surface 0.41 eV below the prepared one. One of its adsorbed product's ligands still sits in a hollow of the terrace. The barrier's saddle is that of the approach across the terrace, with the new bond's atoms still 4.0 Å apart.", "r²SCAN+rVV10": 0.53, "rev-vdW-DF2": 0.42, "RPBE": 0.33}], "agreement": {"margin": 0.03, "all methods but RPBE": {"on_each_member's_sign": {"agree": 2, "disagree": 0}, "on_each_pair's_order": {"agree": 1, "disagree": 0}}, "all methods": {"on_each_member's_sign": {"agree": 2, "disagree": 0}, "on_each_pair's_order": {"agree": 1, "disagree": 0}}, "rev-vdW-DF2 against r²SCAN+rVV10": {"on_each_member's_sign": {"agree": 2, "disagree": 0}, "on_each_pair's_order": {"agree": 1, "disagree": 0}, "mean_difference": -0.1, "mean_absolute_difference_as_percent_of_the_mean_size": 18.0, "mean_absolute_difference_in_changes_between_members_as_percent_of_their_mean_size": 40.0}, "RPBE against r²SCAN+rVV10": {"on_each_member's_sign": {"agree": 2, "disagree": 0}, "on_each_pair's_order": {"agree": 1, "disagree": 0}, "mean_difference": -0.16, "mean_absolute_difference_as_percent_of_the_mean_size": 28.8, "mean_absolute_difference_in_changes_between_members_as_percent_of_their_mean_size": 160.0}}}, {"quantity": "the reaction energy of the ligand's uptake, to the lowest adsorbed product found, in eV", "methods_and_checks": ["Plane-wave PAW DFT on slabs in the DFT code, with no zero-point terms. A learned potential proposed the structures, r²SCAN+rVV10 converged them, and any other method is a single point on those. This sort of step hasn't been checked against measurements. In a related check of 14 measured bonds of H, O, Cl and I atoms to metals, r²SCAN+rVV10 overbound by a mean 12% (28% in the four with a halogen), where RPBE erred by 5%. RPBE has no dispersion term, so can put a state that dispersion binds, as it does a large adsorbed molecule, far too high. The methods' agreement is therefore also counted without it."], "members": [{"member": "0", "note": "Its own record lists a doubt. One of its adsorbed product's ligands still sits in a hollow of the terrace.", "r²SCAN+rVV10": 0.46, "rev-vdW-DF2": 0.37, "RPBE": 0.37}, {"member": "1", "note": "Its own record lists a doubt. It counts from a form of the surface 0.41 eV below the prepared one. One of its adsorbed product's ligands still sits in a hollow of the terrace.", "r²SCAN+rVV10": 0.25, "rev-vdW-DF2": 0.21, "RPBE": 0.17}], "agreement": {"margin": 0.03, "all methods but RPBE": {"on_each_member's_sign": {"agree": 2, "disagree": 0}, "on_each_pair's_order": {"agree": 1, "disagree": 0}}, "all methods": {"on_each_member's_sign": {"agree": 2, "disagree": 0}, "on_each_pair's_order": {"agree": 1, "disagree": 0}}, "rev-vdW-DF2 against r²SCAN+rVV10": {"on_each_member's_sign": {"agree": 2, "disagree": 0}, "on_each_pair's_order": {"agree": 1, "disagree": 0}, "mean_difference": -0.065, "mean_absolute_difference_as_percent_of_the_mean_size": 18.3, "mean_absolute_difference_in_changes_between_members_as_percent_of_their_mean_size": 23.8}, "RPBE against r²SCAN+rVV10": {"on_each_member's_sign": {"agree": 2, "disagree": 0}, "on_each_pair's_order": {"agree": 1, "disagree": 0}, "mean_difference": -0.085, "mean_absolute_difference_as_percent_of_the_mean_size": 23.9, "mean_absolute_difference_in_changes_between_members_as_percent_of_their_mean_size": 4.8}}}, {"quantity": "the desorption energy of the lowest adsorbed product found, in eV", "methods_and_checks": ["Plane-wave PAW DFT on slabs in the DFT code, with no zero-point terms. A learned potential proposed the structures, r²SCAN+rVV10 converged them, and any other method is a single point on those. This sort of step hasn't been checked against measurements. In a related check of 14 measured bonds of H, O, Cl and I atoms to metals, r²SCAN+rVV10 overbound by a mean 12% (28% in the four with a halogen), where RPBE erred by 5%. RPBE has no dispersion term, so can put a state that dispersion binds, as it does a large adsorbed molecule, far too high. The methods' agreement is therefore also counted without it."], "members": [{"member": "0", "note": "Its own record lists a doubt. One of its adsorbed product's ligands still sits in a hollow of the terrace.", "r²SCAN+rVV10": 5.32, "rev-vdW-DF2": 5.05, "RPBE": 3.07}, {"member": "1", "note": "Its own record lists a doubt. One of its adsorbed product's ligands still sits in a hollow of the terrace.", "r²SCAN+rVV10": 5.49, "rev-vdW-DF2": 4.78, "RPBE": 2.54}], "agreement": {"margin": 0.03, "all methods but RPBE": {"on_each_member's_sign": {"agree": 2, "disagree": 0}, "on_each_pair's_order": {"agree": 0, "disagree": 1}}, "all methods": {"on_each_member's_sign": {"agree": 2, "disagree": 0}, "on_each_pair's_order": {"agree": 0, "disagree": 1}}, "rev-vdW-DF2 against r²SCAN+rVV10": {"on_each_member's_sign": {"agree": 2, "disagree": 0}, "on_each_pair's_order": {"agree": 0, "disagree": 1}, "mean_difference": -0.49, "mean_absolute_difference_as_percent_of_the_mean_size": 9.1, "mean_absolute_difference_in_changes_between_members_as_percent_of_their_mean_size": 258.8}, "RPBE against r²SCAN+rVV10": {"on_each_member's_sign": {"agree": 2, "disagree": 0}, "on_each_pair's_order": {"agree": 0, "disagree": 1}, "mean_difference": -2.6, "mean_absolute_difference_as_percent_of_the_mean_size": 48.1, "mean_absolute_difference_in_changes_between_members_as_percent_of_their_mean_size": 411.8}}}, {"quantity": "the reaction energy, to the product in the gas, in eV", "methods_and_checks": ["Plane-wave PAW DFT on slabs in the DFT code, with no zero-point terms. A learned potential proposed the structures, r²SCAN+rVV10 converged them, and any other method is a single point on those. This sort of step hasn't been checked against measurements. In a related check of 14 measured bonds of H, O, Cl and I atoms to metals, r²SCAN+rVV10 overbound by a mean 12% (28% in the four with a halogen), where RPBE erred by 5%. RPBE has no dispersion term, so can put a state that dispersion binds, as it does a large adsorbed molecule, far too high. The methods' agreement is therefore also counted without it."], "members": [{"member": "0", "note": "Its own record lists a doubt. One of its adsorbed product's ligands still sits in a hollow of the terrace.", "r²SCAN+rVV10": 5.78, "rev-vdW-DF2": 5.42, "RPBE": 3.44}, {"member": "1", "note": "Its own record lists a doubt. It counts from a form of the surface 0.41 eV below the prepared one. One of its adsorbed product's ligands still sits in a hollow of the terrace.", "r²SCAN+rVV10": 5.74, "rev-vdW-DF2": 4.99, "RPBE": 2.71}], "agreement": {"margin": 0.03, "all methods but RPBE": {"on_each_member's_sign": {"agree": 2, "disagree": 0}, "on_each_pair's_order": {"agree": 1, "disagree": 0}}, "all methods": {"on_each_member's_sign": {"agree": 2, "disagree": 0}, "on_each_pair's_order": {"agree": 1, "disagree": 0}}, "rev-vdW-DF2 against r²SCAN+rVV10": {"on_each_member's_sign": {"agree": 2, "disagree": 0}, "on_each_pair's_order": {"agree": 1, "disagree": 0}, "mean_difference": -0.555, "mean_absolute_difference_as_percent_of_the_mean_size": 9.6, "mean_absolute_difference_in_changes_between_members_as_percent_of_their_mean_size": 975.0}, "RPBE against r²SCAN+rVV10": {"on_each_member's_sign": {"agree": 2, "disagree": 0}, "on_each_pair's_order": {"agree": 1, "disagree": 0}, "mean_difference": -2.69, "mean_absolute_difference_as_percent_of_the_mean_size": 46.6, "mean_absolute_difference_in_changes_between_members_as_percent_of_their_mean_size": 1725.0}}}]}